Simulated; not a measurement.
{"formula": "Zr4CoRu3", "space_group": "P4/mmm", "property": "Bader charges", "method": {"name": "r²SCAN, with Bader's analysis of the density", "program": "our DFT code", "known_error": "In our tests on over 100 crystals, our DFT code's and VASP's mean charges of an element differed by 0.01 e in the median, and by about 0.3 e at most, in perchlorates, where our DFT code's match a calculation with all the electrons."}, "notes": ["Sites are numbered by element in the order of the structure's list, and are given only where an element's atoms differ by 0.05 e or more.", "A Bader charge is not an oxidation state: in a salt it's usually smaller, and in an alloy it also counts how the atoms share the space.", "Our own script averages the atoms' charges, and gives any maximum of the density on a bond between two like atoms of a non-metal or metalloid to those atoms.", "Electrons between the atoms, as in an electride, count as an atom's unless the density has a maximum there.", "The remaining notes are on the crystal's structure and ground state.", "r²SCAN puts the magnetic metals Cr, Fe and Co too low in energy beside many of their compounds, so one that has been made can seem unstable, most of all where that element is among its competing phases.", "r²SCAN can give a metal moments that are too large, or that the real one lacks, and can choose the wrong order."], "values": {"mean_charges_e": {"Zr": 1.5, "Co": -1.24, "Ru": -1.58}, "charges_of_unlike_sites_e": {"Zr1": 1.45, "Zr2": 1.55}, "mean_basin_volumes_Å3": {"Zr": 13.4, "Co": 18.4, "Ru": 21.7}}, "structure": {"cell": {"a": 3.242, "c": 13.048}, "sites": [["Zr", "2g", 0, 0, 0.1227], ["Zr", "2g", 0, 0, 0.3742], ["Co", "1c", 0.5, 0.5, 0], ["Ru", "1d", 0.5, 0.5, 0.5], ["Ru", "2h", 0.5, 0.5, 0.2493]], "relaxed_in": "r²SCAN", "starting_structure": "a calculated one from the Alexandria database"}, "ground_state": {"method": "r²SCAN", "program": "our DFT code", "energy_above_hull_meV_per_atom": 7, "magnetic_order": "ferromagnetic"}, "run_times": {"this_property": ["Our DFT code, r²SCAN single point with Bader charges (8 atoms, 1,024 k-points, spin-polarised): 35 s on 16 vCPUs (AMD EPYC)."]}}